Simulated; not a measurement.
{"formula": "Zr2IrAl8", "space_group": "P4/mmm", "property": "plasma frequency and Fermi velocity", "method": {"name": "r²SCAN", "program": "The DFT code and BoltzTraP2 26.3.1", "known_error": "In our tests on 28 metals, its plasma frequencies missed the measured ones by 13% in the median and were mostly too high, most of all in the magnets Fe and FeSn, at 1.7 and 2.6 times the measured."}, "notes": ["BoltzTraP2 interpolated the bands from 1768 irreducible k-points. The sums over the Fermi surface are at 300 K, without spin–orbit coupling. The plasma frequency is Drude's, unscreened. All electrons are taken to have one mean free path λ, which isn't calculated. Correlations that make electrons heavier are left out."], "values": {"plasma_frequency_eV": 4.92, "rms_fermi_velocity_1e5_m_per_s": 6.9, "resistivity_times_mean_free_path_1e-16_ohm_m2": 15.2, "lowest_plasma_frequency_eV": 3.5, "highest_plasma_frequency_eV": 5.49, "resistivity_times_mean_free_path_along_best_axis_1e-16_ohm_m2": 12.4, "resistivity_times_mean_free_path_along_worst_axis_1e-16_ohm_m2": 28.0}, "structure": {"cell": {"a": 4.159, "c": 10.845}, "sites": [["Zr", "2g", 0, 0, 0.3138], ["Ir", "1a", 0, 0, 0], ["Al", "2e", 0, 0.5, 0.5], ["Al", "2h", 0.5, 0.5, 0.3102], ["Al", "4i", 0, 0.5, 0.1259]], "relaxed_in": "r²SCAN", "starting_structure": "a calculated one from the Alexandria database"}, "ground_state": {"method": "r²SCAN", "program": "dft", "energy_above_hull_meV_per_atom": 19, "magnetic_order": "none"}, "notes_on_the_results": {"notes": ["The plasma frequency is 5.49 eV in the ab plane and 3.50 along c, with a root mean square of 4.92. On their own k-mesh, these sums have 0.33 states per eV and atom at the Fermi level.", "The resistivity times λ is 12.4 × 10⁻¹⁶ Ω m² in the ab plane and 28.0 along c, with a harmonic mean of 15.2."]}, "run_times": {"this_property": ["r²SCAN single point with band energies (11 atoms, 256 k-points, bands at 50 k-points): 9 s on 4 vCPUs (AMD EPYC).", "r²SCAN single point with band energies, 8 runs (11 atoms, 256 k-points): from 10 s (bands at 126 k-points) to 29 s (bands at 1,768 k-points) on 16 vCPUs (AMD EPYC), summing to 1.8 min.", "BoltzTraP2, band interpolation and Boltzmann transport, 5 runs (11 atoms): from 8 s (6 bands, 50 irreducible k-points) to 24 s (7 bands, 1,768 irreducible k-points) on 4 vCPUs (Intel Xeon), summing to 58 s.", "Together these used 34 vCPU-minutes."]}}